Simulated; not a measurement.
{"material": "amorphous Ge₂₁Sb₁₇Te₆₂", "family": "selector and phase-change alloys", "design": {"base": "Te", "second": "Ge", "second_percent": 21, "third": "Sb", "third_percent": 17, "fourth": null, "fourth_percent": 0}, "nominal_atomic_percent": {"Ge": 21.0, "Sb": 17.0, "Te": 62.0}, "method": "One cell of this glass, which learned potentials quenched from the melt and DFT then relaxed. One cell's values scatter about the glass's. The melts were cooled under a load, which was chosen to bring six trial glasses near their measured densities. So fast a quench leaves more disorder than a real glass has, and the composition may really crystallise or unmix. VASP then calculated the cells in r²SCAN+rVV10 at one k-point, without spin. A cell counts as relaxed if no force is over 0.15 eV/Å. A learned potential proposes how the ions follow a strain or a field, and directions in which it slides are pinned. That can leave one cell's modulus a fifth too high. The moduli are Voigt's averages, an upper bound. Neighbours are counted within 0.4 Å of the sum of their covalent radii but not across four-membered rings, and their means are over the atoms. The mean bond length averages each kind of bond's median. The formation energy is from the elements' crystals and molecules, whose runs had their own cutoff and k-meshes, with no correction. The electrons' responses are plain r²SCAN's. The spectrum is of independent electrons on a finer mesh, with the empty bands raised by HSE06's shift. Tauc's line is fitted where α is 100,000 to 400,000 per cm. The index is at 1550 nm, from that spectrum alone. The index leaves out the defects' absorption, below the Tauc gap or under 0.25 eV in r²SCAN. A nearly gapless cell's index can be a fifth from the others'.", "check_against_measurements": {"summary": "Against measurements on chalcogenide films and glasses, this method's mean error, and its root-mean-square error in a change, were: density 3% low and 4% (32 cases, and 1 with no value); Young's modulus 14% low and 20% (32 cases); index 7% high and 11% (18 cases); dielectric constant κ 4% high and 24% (8 cases, and 2 with no value); Tauc gap 22% low and 29% (27 cases). Over amorphous materials of all sorts, they were 1% high and 2% for 50 bond lengths, and 1% high and 13% for 53 coordination numbers. Between like materials the Tauc gap did no better than predicting no change. There were too few cases to judge dielectric constant κ. No formation energy or thermal conductivity was compared.", "properties": {"density": {"bar": "met", "least_change_taken_as_resolved": "10%"}, "Young's modulus": {"bar": "missed, with an error in a change of 20%, against a bar of 13% and 44% for predicting no change", "least_change_taken_as_resolved": "22%"}, "refractive index": {"bar": "missed, with an error in a change of 11%, against a bar of 3.5% and 22% for predicting no change", "least_change_taken_as_resolved": "13%"}, "mean bond length": {"bar": "missed, with an error in a change of 2.7% among films, against a bar of 2% and 22% for predicting no change", "least_change_taken_as_resolved": "4%"}, "mean coordination number": {"bar": "missed, with an error in a change of 13% (15% among films), against a bar of 10% and 69% for predicting no change", "least_change_taken_as_resolved": "17%"}}, "failed": {"Tauc gap, between like materials": "an error in a change of 29%, against a bar of 9% and 24% for predicting no change"}}, "atoms_in_the_cell": {"Ge": 21, "Sb": 16, "Te": 61}, "density_g_per_cm3": 5.683, "youngs_modulus_gpa": 22.998, "mean_coordination": 2.653, "mean_bond_length_angstrom": 2.798, "formation_energy_ev_per_atom": 0.038, "bulk_modulus_gpa": 18.991, "shear_modulus_gpa": 8.858, "failures": [], "structure_from_the_learned_potential": {"cubic_cell_side_angstrom": 14.789, "positions_angstrom": {"Ge": [[5.023, 7.969, 4.377], [1.77, 7.89, 2.058], [4.387, 5.605, 7.716], [6.431, 13.215, 14.031], [7.021, 0.026, 10.758], [1.17, 0.621, 3.281], [6.969, 11.012, 10.685], [7.657, 8.803, 0.043], [13.774, 0.04, 0.534], [11.906, 0.801, 12.214], [1.976, 11.795, 9.531], [1.119, 1.585, 5.671], [3.18, 1.842, 8.165], [1.54, 7.644, 9.742], [10.992, 6.02, 6.846], [2.236, 0.453, 10.141], [3.318, 4.285, 11.349], [5.744, 9.839, 1.373], [3.052, 10.805, 7.452], [10.217, 12.499, 0.118], [13.476, 10.754, 1.106]], "Sb": [[4.466, 12.956, 4.323], [9.115, 7.773, 4.028], [14.567, 7.217, 13.46], [10.939, 4.389, 10.734], [7.606, 3.438, 12.973], [5.472, 5.654, 2.123], [11.669, 8.801, 1.771], [13.704, 5.228, 2.329], [7.543, 7.399, 7.851], [12.149, 2.644, 5.884], [9.552, 11.987, 7.302], [6.201, 1.58, 1.256], [14.615, 3.576, 11.461], [4.685, 9.916, 11.714], [11.864, 13.909, 4.267], [0.648, 10.82, 4.52]], "Te": [[12.622, 11.682, 13.558], [6.557, 7.812, 12.453], [11.467, 1.827, 3.276], [3.472, 14.582, 2.274], [10.032, 8.47, 6.951], [8.325, 6.611, 1.331], [10.996, 11.301, 9.984], [7.362, 13.385, 1.596], [10.625, 11.734, 2.704], [6.786, 12.374, 8.495], [0.209, 13.741, 9.423], [2.191, 4.326, 8.821], [3.761, 13.202, 10.884], [12.422, 6.831, 10.306], [12.58, 3.178, 13.375], [1.631, 1.547, 12.517], [0.926, 9.282, 6.906], [0.746, 9.966, 10.951], [12.096, 6.467, 0.199], [10.049, 9.555, 14.137], [13.22, 2.007, 9.664], [13.3, 10.546, 8.366], [2.619, 6.808, 12.061], [8.561, 8.91, 10.68], [4.11, 8.121, 8.876], [14.472, 13.26, 2.581], [10.612, 14.07, 8.864], [13.667, 0.269, 6.447], [0.409, 2.098, 1.245], [10.858, 5.253, 4.389], [4.448, 2.445, 5.127], [9.28, 5.711, 12.617], [5.352, 0.069, 6.364], [8.33, 12.611, 12.312], [11.201, 0.384, 0.302], [5.932, 9.623, 6.326], [2.901, 6.688, 5.512], [4.599, 3.827, 0.171], [12.183, 11.076, 5.79], [1.067, 5.411, 0.363], [9.005, 14.085, 5.23], [9.444, 1.358, 7.002], [2.059, 12.986, 5.877], [5.756, 2.226, 9.105], [7.801, 10.48, 4.459], [2.967, 4.799, 3.442], [5.848, 4.709, 10.364], [8.725, 2.733, 0.696], [3.081, 10.107, 3.252], [5.488, 0.645, 13.041], [14.558, 14.004, 12.964], [13.375, 5.912, 7.874], [4.55, 11.361, 14.203], [6.809, 2.89, 3.714], [14.083, 7.751, 3.594], [14.759, 3.959, 5.212], [7.086, 6.132, 5.295], [9.185, 1.736, 11.297], [4.351, 7.705, 0.422], [9.223, 4.766, 8.335], [0.868, 9.495, 0.032]]}}, "structure_relaxed_by_dft": {"cubic_cell_side_angstrom": 14.872, "positions_angstrom": {"Ge": [[4.894, 8.091, 4.434], [1.917, 7.891, 2.033], [4.212, 5.665, 7.713], [6.433, 13.386, 14.046], [6.901, 0.123, 10.821], [1.465, 0.11, 3.454], [7.042, 11.142, 10.733], [7.623, 9.027, 0.051], [14.079, 14.811, 0.769], [11.94, 0.744, 12.059], [1.868, 11.813, 9.617], [1.323, 1.565, 5.695], [2.923, 1.948, 8.204], [1.469, 7.616, 9.881], [11.063, 6.048, 6.883], [1.974, 0.465, 10.118], [3.37, 4.29, 11.394], [5.657, 10.063, 1.384], [3.01, 10.693, 7.619], [9.942, 12.584, 0.306], [13.636, 10.73, 0.728]], "Sb": [[4.558, 12.898, 4.769], [9.036, 7.864, 4.04], [14.79, 7.199, 13.421], [10.9, 4.482, 10.685], [7.59, 3.561, 12.931], [5.558, 5.825, 2.173], [11.855, 8.887, 1.749], [13.825, 5.347, 2.184], [7.565, 7.41, 7.854], [12.463, 2.733, 5.741], [9.646, 12.091, 7.436], [6.378, 1.738, 1.279], [14.484, 3.645, 11.837], [4.751, 10.038, 11.717], [12.015, 13.459, 4.142], [0.577, 10.792, 4.783]], "Te": [[12.641, 11.883, 13.483], [6.618, 7.943, 12.514], [11.35, 2.643, 3.043], [3.886, 14.429, 2.534], [10.083, 8.492, 7.032], [8.449, 6.815, 1.281], [10.92, 11.395, 10.062], [7.479, 13.203, 1.501], [10.474, 11.483, 2.741], [6.904, 12.558, 8.56], [14.857, 13.684, 9.505], [2.0, 4.384, 8.942], [3.651, 13.389, 10.778], [12.344, 6.948, 10.298], [12.475, 2.896, 13.653], [1.562, 1.649, 12.524], [0.839, 9.183, 7.107], [0.487, 9.966, 10.994], [12.229, 6.502, 0.084], [10.004, 9.908, 14.218], [13.192, 1.985, 9.915], [13.404, 10.529, 8.617], [2.692, 6.852, 12.17], [8.666, 9.086, 10.757], [4.01, 8.153, 8.969], [14.778, 12.708, 2.294], [10.673, 14.305, 8.789], [13.878, 0.309, 6.226], [0.796, 1.833, 1.499], [11.071, 5.499, 4.337], [4.703, 2.494, 5.092], [9.286, 5.852, 12.574], [5.508, 0.152, 6.455], [8.333, 12.835, 12.319], [11.539, 0.279, 1.465], [5.912, 9.606, 6.481], [2.758, 6.764, 5.553], [4.654, 3.835, 0.314], [12.369, 11.026, 5.86], [1.11, 5.338, 0.254], [9.272, 14.112, 4.99], [9.704, 1.313, 6.741], [1.99, 13.032, 6.073], [5.55, 2.235, 9.161], [7.678, 10.515, 4.498], [3.07, 4.924, 3.435], [5.849, 4.796, 10.31], [8.886, 2.773, 0.492], [3.091, 10.098, 3.399], [5.467, 0.769, 13.14], [14.486, 14.128, 13.099], [13.43, 5.94, 7.963], [4.51, 11.535, 14.174], [7.071, 2.966, 3.742], [14.232, 7.913, 3.446], [0.207, 3.938, 5.254], [7.174, 6.079, 5.361], [9.045, 1.881, 11.169], [4.431, 7.797, 0.391], [9.321, 4.623, 8.254], [1.026, 9.513, 14.812]]}}, "run_times": ["melt and quench on a learned NEP in LAMMPS, and an anneal on PET-MAD-S 1.6, 6 runs (98 to 105 atoms): 715 to 1,763 s each on 4 vCPUs (AMD EPYC, Intel Xeon).", "r²SCAN+rVV10 relaxation in VASP, 5 runs (98 to 105 atoms): 832 to 2,387 s each on 16 vCPUs (AMD EPYC, Intel Xeon).", "r²SCAN response to a field in VASP, with no result, 3 runs: 114 to 2,984 s each on 16 vCPUs (AMD EPYC, Intel Xeon).", "r²SCAN+rVV10 elastic constants in VASP, 5 runs (98 to 105 atoms): 997 to 1,339 s each on 16 vCPUs (AMD EPYC, Intel Xeon).", "HSE06 levels in VASP, 4 runs (98 to 105 atoms): 158 to 240 s each on 16 vCPUs (AMD EPYC, Intel Xeon).", "r²SCAN optical spectrum in VASP, 4 runs (98 to 105 atoms): 575 to 975 s each on 16 vCPUs (AMD EPYC, Intel Xeon).", "r²SCAN response to a field in VASP (102 atoms): 5,441 s on 16 vCPUs (Intel Xeon)."]}